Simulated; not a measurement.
{"formula": "K3NaCr2Cl9", "space_group": "P-3m1", "property": "magnetocrystalline anisotropy and orbital moments", "method": {"name": "r²SCAN with spin–orbit coupling, by second variation with a local stand-in for r²SCAN's exchange–correlation kernel in the spins' response", "program": "dft", "known_error": "On insulators with first-row d³ or high-spin d⁵ ions in our tests, it missed the measured anisotropy by up to 0.35 meV per magnetic atom."}, "notes": ["These values belong to the calculated collinear order, which may well not be the real one, and another order would have others.", "Orbital moments are means over a site's atoms, within atomic spheres, in second variation, and positive where parallel to the atom's spin.", "The anisotropy field is 2K/M, the magnetic hardness is √(K/μ₀M²), and the bound on the energy product is for a coercivity as large as that field.", "The finest k-mesh has 384 points, with 199 empty bands and a smearing of 0.05 eV.", "The anisotropy is for 0 K, and includes the dipolar energy. We haven't tested the orbital moments against measurements.", "The remaining notes are on the crystal's structure and ground state.", "In our tests on five chlorides and bromides, the gap in r²SCAN with a U was up to 1.5 eV too narrow.", "r²SCAN+U+rVV10 can choose the wrong magnetic order, or give one to a crystal that really has none."], "caution": "The crystal's structure or ground state is in some doubt; see the notes after the results.", "values": {"anisotropy_constant_MJ_per_m3": 0.13, "anisotropy_energy_meV_per_magnetic_atom": 0.15, "easy_axis": "[1 0.50 −0.55]", "direction_is_clear_of_the_known_error": false, "anisotropy_field_T": 1.5, "magnetic_hardness_parameter": 1.81, "bound_on_the_energy_product_kJ_per_m3": 10, "spin_magnetisation_T": 0.22, "orbital_moments_μB": {"spins along [1 0.50 −0.55]": {"Cr": -0.025}, "spins along [1 0.50 0.90]": {"Cr": -0.018}}}, "structure": {"cell": {"a": 6.996, "c": 8.653}, "sites": [["K", "1a", 0, 0, 0], ["K", "2d", "1/3", "2/3", 0.3456], ["Na", "1b", 0, 0, 0.5], ["Cr", "2d", "1/3", "2/3", 0.8368], ["Cl", "3e", 0.5, 0, 0], ["Cl", "6i", 0.173, 0.827, 0.6823]], "relaxed_in": "r²SCAN+U+rVV10 (U = 1 eV on Cr)", "starting_structure": "a calculated one from the Alexandria database"}, "ground_state": {"method": "r²SCAN+U+rVV10", "program": "dft", "energy_above_hull_meV_per_atom": 39, "magnetic_order": "ferromagnetic", "kind_of_order_is_decided_in_this_method": false}, "notes_on_the_results": {"notes": ["Spin–orbit coupling is added to the collinear state by second variation. In r²SCAN the spin moments within atomic spheres are Cr 3.06 μB. This calculation leaves out the U, so its moments and gap differ from the ground state's. Without spin–orbit coupling, and on a rough k-mesh, the gap is about 0.2 eV.", "The easiest direction comes out as [1 0.50 −0.55]. Spins along [1 0.50 0.90] cost 0.148 meV per magnetic atom more, and along b, the hardest, 0.151. The barrier between the first two is K = 0.130 MJ/m³. In our tests on insulators semilocal functionals have missed by as much as this K, so which direction is easiest is in some doubt. The order has less symmetry than the crystal, and these directions are for one of its domains.", "In meV per magnetic atom, the energy along [1 0.50 0.90] less that along [1 0.50 −0.55] is made of +0.148 from spin–orbit coupling in second variation and +0.001 from the dipolar fields of every atom's moment, an anion's too (without a sample's shape). Half the change in each element's spin–orbit energy is K +0.000, Na +0.000, Cr +0.164, Cl −0.015. That splits what two elements cause together equally between them, and would add up to the first part if second order were exact.", "The remaining notes are on the crystal's structure and ground state.", "The magnetic order is undecided, since the lowest states are too close to rank with confidence.", "In its magnetic order, a distortion strains the crystal by up to 1.1% and shifts atoms by up to 0.04 Å, which is averaged out in the structure that is given."]}, "run_times": {"this_property": ["r²SCAN single point with force-theorem magnetic anisotropy, 2 runs (15 atoms, 48 k-points, spin-polarised): 25 s and 3.4 min (384-point k-mesh for the non-self-consistent bands) on 16 vCPUs.", "pymatgen, Ewald sums of magnetic dipoles: 2 s on 4 vCPUs (AMD EPYC).", "Together these used 62 vCPU-minutes."]}}